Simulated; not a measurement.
{"formula": "C24H28O11S2", "space_group": "C2", "property": "electric field gradients and quadrupole couplings", "method": {"name": "r²SCAN+rVV10", "program": "dft", "known_error": "In our tests on 74 crystals, 83 quadrupole couplings of various elements lay typically 10% from the measured ones, and within 25% four times in five, though small ones can be far off."}, "notes": ["The gradients are for atoms at rest. Vzz is the tensor's principal value of largest size. A coupling is the size of eQVzz/h, for the isotope's tabulated quadrupole moment Q (Stone, IAEA, INDC(NDS)-0833, 2021). A site's number counts its element's sites in the structure's order.", "Our tests had no ²H. Where water or a CH₃, NH₃ or NH₄ group turns, a measured coupling is an average, and can be far smaller.", "The remaining notes are on the crystal's structure and ground state.", "In a crystal of molecules, the gap in r²SCAN+rVV10 was typically 35 to 45% narrower than by G₀W₀ in our tests."], "caution": "Some of these results are doubtful; see the notes after them.", "values": {"sites": {"C1": {"Vzz_1e21_V_per_m2": 4.14, "asymmetry": 0.45}, "C2": {"Vzz_1e21_V_per_m2": 5.25, "asymmetry": 0.13}, "C3": {"Vzz_1e21_V_per_m2": 3.66, "asymmetry": 0.25}, "C4": {"Vzz_1e21_V_per_m2": 0.85, "asymmetry": 0.53}, "C5": {"Vzz_1e21_V_per_m2": -2.11, "asymmetry": 0.2}, "C6": {"Vzz_1e21_V_per_m2": -3.87, "asymmetry": 0.88}, "C7": {"Vzz_1e21_V_per_m2": 3.26, "asymmetry": 0.23}, "C8": {"Vzz_1e21_V_per_m2": 3.65, "asymmetry": 0.16}, "C9": {"Vzz_1e21_V_per_m2": 1.09, "asymmetry": 0.44}, "C10": {"Vzz_1e21_V_per_m2": 2.99, "asymmetry": 0.07}, "C11": {"Vzz_1e21_V_per_m2": 3.1, "asymmetry": 0.21}, "C12": {"Vzz_1e21_V_per_m2": 2.78, "asymmetry": 0.07}, "H1": {"Vzz_1e21_V_per_m2": 2.66, "asymmetry": 0.09, "isotope": "2H", "quadrupole_coupling_size_MHz": 0.184, "highest_NQR_line_MHz": 0.142}, "H2": {"Vzz_1e21_V_per_m2": 2.81, "asymmetry": 0.05, "isotope": "2H", "quadrupole_coupling_size_MHz": 0.194, "highest_NQR_line_MHz": 0.148}, "H3": {"Vzz_1e21_V_per_m2": 2.6, "asymmetry": 0.08, "isotope": "2H", "quadrupole_coupling_size_MHz": 0.179, "highest_NQR_line_MHz": 0.138}, "H4": {"Vzz_1e21_V_per_m2": 2.79, "asymmetry": 0.03, "isotope": "2H", "quadrupole_coupling_size_MHz": 0.193, "highest_NQR_line_MHz": 0.146}, "H5": {"Vzz_1e21_V_per_m2": 2.76, "asymmetry": 0.04, "isotope": "2H", "quadrupole_coupling_size_MHz": 0.19, "highest_NQR_line_MHz": 0.145}, "H6": {"Vzz_1e21_V_per_m2": 2.66, "asymmetry": 0.1, "isotope": "2H", "quadrupole_coupling_size_MHz": 0.184, "highest_NQR_line_MHz": 0.143}, "H7": {"Vzz_1e21_V_per_m2": 2.6, "asymmetry": 0.06, "isotope": "2H", "quadrupole_coupling_size_MHz": 0.18, "highest_NQR_line_MHz": 0.137}, "H8": {"Vzz_1e21_V_per_m2": 2.83, "asymmetry": 0.06, "isotope": "2H", "quadrupole_coupling_size_MHz": 0.195, "highest_NQR_line_MHz": 0.149}, "H9": {"Vzz_1e21_V_per_m2": 2.77, "asymmetry": 0.07, "isotope": "2H", "quadrupole_coupling_size_MHz": 0.192, "highest_NQR_line_MHz": 0.147}, "H10": {"Vzz_1e21_V_per_m2": 2.8, "asymmetry": 0.04, "isotope": "2H", "quadrupole_coupling_size_MHz": 0.193, "highest_NQR_line_MHz": 0.147}, "H11": {"Vzz_1e21_V_per_m2": 2.75, "asymmetry": 0.03, "isotope": "2H", "quadrupole_coupling_size_MHz": 0.19, "highest_NQR_line_MHz": 0.144}, "H12": {"Vzz_1e21_V_per_m2": 2.88, "asymmetry": 0.06, "isotope": "2H", "quadrupole_coupling_size_MHz": 0.199, "highest_NQR_line_MHz": 0.152}, "H13": {"Vzz_1e21_V_per_m2": 2.84, "asymmetry": 0.07, "isotope": "2H", "quadrupole_coupling_size_MHz": 0.196, "highest_NQR_line_MHz": 0.151}, "H14": {"Vzz_1e21_V_per_m2": 2.76, "asymmetry": 0.02, "isotope": "2H", "quadrupole_coupling_size_MHz": 0.191, "highest_NQR_line_MHz": 0.144}, "O1": {"Vzz_1e21_V_per_m2": 19.0, "asymmetry": 0.99, "isotope": "17O", "quadrupole_coupling_size_MHz": 11.8, "highest_NQR_line_MHz": 3.12}, "O2": {"Vzz_1e21_V_per_m2": 11.2, "asymmetry": 0.07, "Vzz_axis": "towards a neighbouring S", "isotope": "17O", "quadrupole_coupling_size_MHz": 6.96, "highest_NQR_line_MHz": 2.09}, "O3": {"Vzz_1e21_V_per_m2": 11.5, "asymmetry": 0.08, "Vzz_axis": "towards a neighbouring S", "isotope": "17O", "quadrupole_coupling_size_MHz": 7.11, "highest_NQR_line_MHz": 2.13}, "O4": {"Vzz_1e21_V_per_m2": 16.4, "asymmetry": 0.89, "Vzz_axis": "at 34° to its shortest bond (to C)", "isotope": "17O", "quadrupole_coupling_size_MHz": 10.1, "highest_NQR_line_MHz": 2.73}, "O5": {"Vzz_1e21_V_per_m2": 16.1, "asymmetry": 0.43, "Vzz_axis": "at 34° to its shortest bond (to C)", "isotope": "17O", "quadrupole_coupling_size_MHz": 9.94, "highest_NQR_line_MHz": 2.88}, "O6": {"Vzz_1e21_V_per_m2": -14.6, "asymmetry": 0.02, "Vzz_axis": "at 88° to its shortest bond (to C)", "isotope": "17O", "quadrupole_coupling_size_MHz": 9.04, "highest_NQR_line_MHz": 2.71}, "S": {"Vzz_1e21_V_per_m2": 7.13, "asymmetry": 0.06, "isotope": "33S", "quadrupole_coupling_size_MHz": 12.0, "highest_NQR_line_MHz": 5.98}}}, "structure": {"cell": {"a": 15.325, "b": 5.551, "c": 14.696, "beta": 91.5}, "sites": [["C", "4c", 0.0477, 0, 0.0163], ["C", "4c", 0.0496, 0.7215, 0.1492], ["C", "4c", 0.0629, 0.7409, 0.048], ["C", "4c", 0.1005, 0.1275, 0.5506], ["C", "4c", 0.1512, 0.4748, 0.3232], ["C", "4c", 0.1711, 0.1879, 0.9528], ["C", "4c", 0.1634, 0.6907, 0.3701], ["C", "4c", 0.1858, 0.0783, 0.5987], ["C", "4c", 0.2129, 0.2484, 0.8649], ["C", "4c", 0.1992, 0.866, 0.6484], ["C", "4c", 0.2197, 0.3133, 0.3126], ["C", "4c", 0.245, 0.7408, 0.4084], ["H", "4c", -0.0139, 0.7899, 0.1684], ["H", "4c", 0.0516, -0.0053, 0.5685], ["H", "4c", 0.0601, 0.1343, 0.0691], ["H", "4c", 0.1087, 0.1235, 0.4768], ["H", "4c", 0.0761, 0.3064, 0.5672], ["H", "4c", 0.1005, 0.8199, 0.1869], ["H", "4c", 0.1281, 0.6779, 0.0309], ["H", "4c", 0.1092, 0.8145, 0.3763], ["H", "4c", 0.1456, 0.7407, 0.6557], ["H", "4c", 0.1644, 0.2656, 0.8096], ["H", "4c", 0.2505, 0.4135, 0.8739], ["H", "4c", 0.2091, 0.1471, 0.2752], ["H", "4c", 0.2448, 0.4069, 0.554], ["H", "4c", 0.2434, 0.6, 0.1518], ["O", "2a", 0, 0.5943, 0], ["O", "4c", 0.0159, 0.5572, 0.683], ["O", "4c", 0.0367, 0.1469, 0.2782], ["O", "4c", 0.0547, 0.4671, 0.1723], ["O", "4c", 0.0984, 0.0545, 0.9382], ["O", "4c", 0.1978, 0.2472, 0.0277], ["S", "4c", 0.0479, 0.403, 0.2771]], "relaxed_in": "r²SCAN+rVV10", "starting_structure": "a measured one from the Crystallography Open Database"}, "ground_state": {"method": "r²SCAN+rVV10", "program": "dft", "energy_above_hull_meV_per_atom": 218, "magnetic_order": "none"}, "notes_on_the_results": {"notes": ["By Löwdin's projections, O1's p orbital along the axis of Vzz holds 1.23 electrons, and the two across it 1.76 each on average; O4's p orbital along the axis of Vzz holds 1.31 electrons, and the two across it 1.75 each on average; O5's p orbital along the axis of Vzz holds 1.27 electrons, and the two across it 1.71 each on average. These counts move charge from anions to cations, so they compare only between sites with like neighbours, and to about 0.03 electron. In our tests such counts followed large changes of a gradient, but not always those of about 10%.", "Where the asymmetry is near 1, Vzz's sign and axis say little.", "The remaining notes are on the crystal's structure and ground state.", "Its volume ends 7% smaller than in the measured structure from which it began. The calculation leaves out thermal and zero-point expansion."]}, "run_times": {"this_property": ["r²SCAN+rVV10 single point with electric field gradients (65 atoms, 80 k-points): 41 s on 16 vCPUs (AMD EPYC).", "r²SCAN+rVV10 single point (65 atoms, 80 k-points): 65 s on 16 vCPUs (Intel Xeon).", "Together these used 28 vCPU-minutes."]}}